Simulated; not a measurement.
{"formula": "MnAl2(PO4)2(OH)2·8H2O", "space_group": "P-1", "property": "effective masses", "method": {"name": "r²SCAN+U without spin–orbit coupling or phonons, as the bare bands' conductivity masses, averaged over each edge's carriers at 300 K", "program": "The DFT code and BoltzTraP2 26.3.1"}, "notes": ["A carrier's mass is the harmonic mean over directions.", "The distance to the next band is the least at one k-point, among the states within 0.1 eV of the edge.", "A density-of-states mass is that of one band with both spins which would hold as many carriers.", "The moments are held in their order, which a real crystal may have lost at 300 K. Another order, even of nearly the same energy, can halve or double a heavy mass.", "Values are capped at 50 mₑ. A heavier mass is only rough, and the interpolation's noise can make it far too light.", "These masses can depend strongly on the U, and with the same U two codes differed by a quarter in one of our tests. Real carriers in such a crystal may hop as small polarons, which are left out.", "Coordinates of k are in the reciprocal axes of the conventional cell.", "The remaining notes are on the crystal's structure and ground state.", "In our tests on oxides of divalent Mn or Ni, the gap in r²SCAN with a U was mostly too narrow, by up to 1.8 eV.", "r²SCAN+U can choose the wrong magnetic order, or give one to a crystal that really has none."], "caution": "Some of these results are doubtful; see the notes after them.", "structure": {"cell": {"a": 5.234, "b": 6.934, "c": 10.328, "alpha": 96.74, "beta": 101.66, "gamma": 110.38}, "sites": [["Mn", "1a", 0, 0, 0], ["Al", "1f", 0.5, 0, 0.5], ["Al", "1h", 0.5, 0.5, 0.5], ["H", "2i", 0.0855, 0.6537, 0.813], ["H", "2i", 0.09, 0.5769, 0.264], ["H", "2i", 0.1682, 0.6726, 0.5116], ["H", "2i", 0.1941, 0.4059, 0.9505], ["H", "2i", 0.3158, 0.4951, 0.72], ["H", "2i", 0.3055, 0.9306, 0.2064], ["H", "2i", 0.3247, 0.4239, 0.1029], ["H", "2i", 0.3901, 0.3022, 0.6712], ["H", "2i", 0.463, 0.0153, 0.8713], ["P", "2i", 0.0123, 0.9222, 0.6636], ["O", "2i", 0.0848, 0.51, 0.8026], ["O", "2i", 0.0937, 0.905, 0.8123], ["O", "2i", 0.129, 0.2988, 0.4274], ["O", "2i", 0.1872, 0.9579, 0.352], ["O", "2i", 0.2609, 0.331, 0.0155], ["O", "2i", 0.2856, 0.0439, 0.6244], ["O", "2i", 0.3317, 0.9225, 0.1147], ["O", "2i", 0.3559, 0.7095, 0.497], ["O", "2i", 0.4574, 0.4582, 0.682]], "relaxed_in": "r²SCAN+U (U = 1.7 eV on Mn)", "starting_structure": "a calculated one from the Materials Project"}, "values": {"electron_mass_mₑ": 0.51, "electron_masses_by_direction_mₑ": {"at 15° from the normal to the ab plane": 0.5, "at 8° from [1−10]": 0.51, "at 29° from [110]": 0.53}, "electron_density_of_states_mass_mₑ": 0.32, "effective_density_of_conduction_states_at_300_K_per_cm3": 4.6e+18, "conduction_bottom_at": "Γ", "distance_to_the_next_conduction_band_of_its_spin_eV": 1.68, "distance_to_the_conduction_bottom_of_the_other_spin_eV": 0.11, "hole_mass_mₑ": "over 50", "hole_masses_by_direction_mₑ": {"at 5° from [110]": 27, "at 30° from a": "over 50", "at 14° from [011]": "over 50"}, "hole_density_of_states_mass_mₑ": 15, "effective_density_of_valence_states_at_300_K_per_cm3": 1.4e+21, "valence_top_at": "zone-boundary point k = (0.5, 0, 0)", "distance_to_the_next_valence_band_of_its_spin_eV": 0.06, "distance_to_the_valence_top_of_the_other_spin_eV": 1.42}, "ground_state": {"method": "r²SCAN+U", "program": "dft", "energy_above_hull_meV_per_atom": 1, "magnetic_order": "ferromagnetic", "kind_of_order_is_decided_in_this_method": false}, "notes_on_the_results": {"notes": ["Holes, whose edge lies at the zone-boundary point k = (0.5, 0, 0): 27.1 mₑ at 5° from [110], 220 at 30° from a and 280 at 14° from [011], with a harmonic mean of 67. Their density-of-states mass, that of one band with both spins which would hold as many carriers as all their valleys do, is 14.7 mₑ. At the edge's own wavevector, the next band of its spin lies 0.08 eV lower. Among the states within 0.1 eV of the edge, that vertical distance falls to about 0.06 eV. The other spin's edge lies about 1.42 eV lower.", "The remaining notes are on the crystal's structure and ground state.", "The magnetic order is undecided, since the lowest states are too close to rank with confidence.", "The gap depends on the order: in r²SCAN+U and on the same k-points, another state, with opposed spins and no net moment, has a gap that is 0.07 eV wider."], "on_the_method": {"known_error": "We have no test on magnets or on bands as narrow as its holes', whose masses depend strongly on the functional and the U, and whose real carriers often hop as small polarons."}}, "run_times": {"this_property": ["r²SCAN+U single point with band energies, 6 runs (41 atoms, 126 k-points, spin-polarised): from 29 s (bands at 1 k-point) to 89 s (bands at 320 k-points) on 16 vCPUs (AMD EPYC), summing to 6.0 min.", "BoltzTraP2, band interpolation and Boltzmann transport (41 atoms, 4 bands, 570 irreducible k-points): 9 s on 4 vCPUs (AMD EPYC).", "Together these used 96 vCPU-minutes."]}}